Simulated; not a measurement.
{"formula": "Rb3Ce2YSe6", "space_group": "C2/m", "property": "magnetic ordering temperature, exchange couplings and magnons", "method": {"name": "r²SCAN+rVV10 fit to collinear orders' energies, with a classical Monte Carlo", "program": "The DFT code and UppASD 6.0.2", "known_error": "Our tests had too few crystals with such spins to give its error."}, "notes": ["These values belong to the calculated collinear order, which may well not be the real one, and another order would have others.", "The couplings are from the energies of collinear orders, with the relaxed crystal held. 16 runs were made, in cells of up to 24 atoms. The k-meshes have 12 to 27 points.", "The Curie–Weiss temperature is much rougher than an ordering temperature, and can have the wrong sign where couplings compete.", "With the same couplings, quantum spins S would have mean-field and Curie–Weiss temperatures (S + 1)/S times as large as these classical ones.", "The remaining notes are on the crystal's structure and ground state.", "r²SCAN leaves the 4f electron of trivalent Ce at the Fermi level, which can make an insulator a metal. A partly filled 4f shell has several states in r²SCAN, and a calculation can end in one that is up to 0.1 eV per atom above the lowest.", "r²SCAN+rVV10 can choose the wrong magnetic order, or give one to a crystal that really has none."], "caution": "Some of these results are doubtful; see the notes after them.", "values": {"neel_temperature_K": null}, "structure": {"cell": {"a": 7.497, "b": 12.985, "c": 8.274, "beta": 107.59}, "sites": [["Rb", "2a", 0, 0, 0], ["Rb", "4g", 0, 0.3314, 0], ["Ce", "4h", 0, 0.1664, 0.5], ["Y", "2d", 0, 0.5, 0.5], ["Se", "4i", 0.2432, 0, 0.7017], ["Se", "8j", 0.229, 0.3378, 0.7009]], "relaxed_in": "r²SCAN+rVV10", "starting_structure": "a calculated one from the Alexandria database"}, "ground_state": {"method": "r²SCAN+rVV10", "program": "dft", "energy_above_hull_meV_per_atom": 3, "magnetic_order": "antiferromagnetic", "kind_of_order_is_decided_in_this_method": false}, "notes_on_the_results": {"notes": ["Those differ slightly, which adds to the error of any difference between the runs, and can by itself fail a check.", "Because of the f moments of Ce, none of the figures below is given as a value.", "They are fitted to E = −Σ J e·e over pairs of unit vectors, so a positive J favours parallel spins. There are 7 couplings, out to 8.7 Å, which take in those of longer bonds. Of the couplings, 2 are too small to tell from none, and taken as none. The fit has no separate term for one bond within that reach, at 8.66 Å, so its coupling is either missing or taken in by others. The fit misses the energies by 0.01 meV per spin, where those energies span 0.45 meV per spin. The spins are Ce 1.0 μB, by the orders' net moments. Spin–orbit coupling is left out, and the functional describes the f moments of Ce badly, so what follows may be far from the truth.", "The chief couplings in meV, each with the first atom's number of such neighbours and how their spins lie: Ce–Ce −0.12 (3 at 4.33 Å, opposed), +0.04 (6 at 7.50 Å, parallel), −0.04 (2 at 8.65 Å, opposed).", "All of one atom's couplings add up to: Ce +0.66 meV. In such a sum each counts as positive where it favours this order. In the model, parallel spins lie 0.45 meV per spin above this order, with the structure held.", "In the model this order is stable against every small turn, so no spiral, canting or other order lies lower.", "In a classical Monte Carlo (UppASD) it orders at 1.4 K, against 2.6 K in mean field. In one direction its order has next to no stiffness, since its layers or chains are hardly coupled or since couplings cancel, and a lone layer or chain of such spins never quite orders. So the Monte Carlo's figure is only an estimate: the temperature at which the order spreads across the finite sample that was simulated, or across one of its layers. Whether and where the real crystal orders would depend on its anisotropy and on quantum fluctuations, which are left out. The Curie–Weiss temperature is −0.89 K for these classical spins.", "Magnons, by UppASD's linear spin-wave theory without anisotropy: their band is 1.5 meV wide, and long waves travel at 0.76 km/s in the fastest direction. The long waves' speed in the slowest direction couldn't be settled.", "The remaining notes are on the crystal's structure and ground state.", "The magnetic order is undecided, since the lowest states are too close to rank with confidence.", "The gap depends on the order: in r²SCAN+rVV10 and on the same k-points, another state, with a net moment of 2.0 μB per formula unit, has a gap that is 0.10 eV narrower.", "Beside the open 4f shell of trivalent Ce, the gap in r²SCAN+rVV10 usually opens at the 4f levels, and one of this size was typically a third of HSE06's in our tests."]}, "run_times": {"this_property": ["r²SCAN+rVV10 single point, 2 runs (12 atoms, 3×3×3 k-mesh, spin-polarised): 1.9 to 2.8 min each on 4 vCPUs (Intel Xeon).", "r²SCAN+rVV10 single point, 9 runs (24 atoms, 12 k-points, spin-polarised): 39 s to 2.5 min each on 16 vCPUs, summing to 9.5 min.", "r²SCAN+rVV10 single point, 5 runs (24 atoms, 18 k-points, spin-polarised): 13 to 39 s each on 16 vCPUs, summing to 2.2 min.", "UppASD, classical Heisenberg Monte Carlo temperature scan with the model's ground state and spin waves (2 spins and 11 couplings per cell, supercells of some thousands of spins): 24 s on 16 vCPUs (Intel Xeon).", "Together these used 3.5 vCPU-hours."]}}